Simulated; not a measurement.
{"formula": "Ba2Ca6Mg", "space_group": "C2/m", "property": "Bader charges", "method": {"name": "r²SCAN, with Bader's analysis of the density", "program": "our DFT code", "known_error": "In our tests on over 100 crystals, our DFT code's and VASP's mean charges of an element differed by 0.01 e in the median, and by about 0.3 e at most, in perchlorates, where our DFT code's match a calculation with all the electrons."}, "notes": ["Sites are numbered by element in the order of the structure's list, and are given only where an element's atoms differ by 0.05 e or more.", "A Bader charge is not an oxidation state: in a salt it's usually smaller, and in an alloy it also counts how the atoms share the space.", "Our own script averages the atoms' charges, and gives any maximum of the density on a bond between two like atoms of a non-metal or metalloid to those atoms.", "Electrons between the atoms, as in an electride, count as an atom's unless the density has a maximum there."], "values": {"mean_charges_e": {"Ba": 0.62, "Ca": 0.05, "Mg": -1.52}, "charges_of_unlike_sites_e": {"Ca1": 0.86, "Ca2": -0.36}, "mean_basin_volumes_Å3": {"Ba": 41.3, "Ca": 44.2, "Mg": 57.8}}, "structure": {"cell": {"a": 10.067, "b": 19.818, "c": 4.135, "beta": 100.34}, "sites": [["Ba", "4g", 0, 0.1525, 0], ["Ca", "4i", 0.3127, 0, 0.1585], ["Ca", "8j", 0.1563, 0.3331, 0.3254], ["Mg", "2c", 0, 0, 0.5]], "relaxed_in": "r²SCAN", "starting_structure": "a calculated one from the Alexandria database"}, "ground_state": {"method": "r²SCAN", "program": "our DFT code", "energy_above_hull_meV_per_atom": 79, "magnetic_order": "none"}, "run_times": {"this_property": ["Our DFT code, r²SCAN single point with Bader charges (9 atoms, 240 k-points): 17 s on 16 vCPUs (AMD EPYC)."]}}